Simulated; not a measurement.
{"material": "β-Al₀.₇₅In₀.₂₅GaO₃/β-In₀.₂₅Ga₁.₇₅O₃ on β-Ga₂O₃(010)", "family": "junctions of β-Ga₂O₃'s alloys", "design": {"substrate": "beta-Ga2O3", "face": "010", "first": "beta-Al0.75In0.25GaO3", "second": "beta-In0.25Ga1.75O3"}, "junction": "β-Al₀.₇₅In₀.₂₅GaO₃/β-In₀.₂₅Ga₁.₇₅O₃ on β-Ga₂O₃(010)", "structure": "β-gallia", "substrate": "β-Ga₂O₃", "face": "(010)", "method": {"program": "dft", "version": "0.2.0 for most permittivities and relaxations of superlattices", "settings": "PAW at 520 eV. Each layer is relaxed in r²SCAN as a strained bulk crystal. Its band edges are those of a dielectric-dependent hybrid, which is PBE0 with its share of exact exchange set once to the inverse of the layer's electronic permittivity in r²SCAN. r²SCAN adds the shifts from a finer k-mesh and from spin–orbit coupling. The potentials at the atoms of an r²SCAN superlattice line up the two layers, whose middles are held while the interfaces relax, and the barriers are the mean of its two interfaces'."}, "check_against_measurements": {"summary": "The barrier for electrons was compared with 10 measured junctions of β-(Al,Ga)₂O₃ on β-Ga₂O₃ (Bhuiyan et al., 2020, 2021 and 2023; Wakabayashi et al., 2018), each a valence offset from photoemission plus measured gaps, with up to 52% Al, which was rounded to eighths. Its mean error was 0.07 eV in a value and 0.12 eV in a change between two junctions, but nine of the ten come from one laboratory and are uncertain by 0.15 to 0.2 eV, and four are on (100), which isn't offered here since its calculated value depends by up to 0.2 eV on where the alloy's cell is cut. The barrier for holes, on which the type of alignment rests, failed its check, and the face's effect, alloys with In or more Al, other substrates and the gaps are unchecked.", "properties": {"barrier for electrons": {"bar": "met", "least_change_taken_as_resolved": "0.2 eV"}}, "failed": {"barrier for holes": "an error in a change of 0.133 eV, against a bar of 0.06 and 0.125 for predicting no change"}}, "warnings": "An alloy is one small ordered cell, the interfaces are undoped, and the atoms don't vibrate. Whether a layer could be grown, or would relax its strain, separate or take another structure, is untested.", "definitions": "The barrier for electrons is the second layer's conduction edge less the first's, and that for holes is the first's valence edge less the second's. Of the four methods, the last is the result, and the only one that the check against measurements speaks of. The substrate only sets the lattice in the plane. Strain is positive under tension, against a lattice that in an alloy is interpolated linearly between calculated ones.", "barriers_from_the_first_layer_into_the_second_eV": {"r²SCAN": {"electrons": -0.681, "holes": 0.207}, "HSE06": {"electrons": -0.641, "holes": 0.194}, "dielectric-dependent hybrid": {"electrons": -0.732, "holes": 0.037}, "that hybrid with spin–orbit coupling": {"electrons": -0.732, "holes": 0.037}}, "calculated_alignment": "between straddling and staggered, as one barrier is under 0.1 eV", "layers": [{"material": "β-Al₀.₇₅In₀.₂₅GaO₃", "is_an_ordered_model_of_an_alloy": true, "strains_along_the_cell_vectors_in_the_plane_percent": [0.33, -0.11], "principal_strains_in_the_plane_percent": [-0.4, 0.45], "strain_along_the_growth_percent": -0.47, "mean_bonds_A": {"In–O": 2.131, "Al–O": 1.947, "Ga–O in tetrahedra": 1.845}, "electronic_permittivity_r2scan": 3.49, "share_of_exact_exchange": 0.286, "orbitals_of_the_edges_r2scan": {"valence": {"O 2p": 0.982, "Ga 3d": 0.01}, "conduction": {"O 2s": 0.293, "O 2p": 0.073, "In 5s": 0.152, "Al 3s": 0.122, "Ga 4s": 0.344, "Ga 4p": 0.009}}, "gap_eV": {"r²SCAN": 3.34, "HSE06": 4.446, "dielectric-dependent hybrid": 5.54, "that hybrid with spin–orbit coupling": 5.541}, "structure_before_relaxing_A": {"symbols": ["O", "O", "O", "O", "O", "O", "O", "O", "O", "O", "O", "O", "In", "Al", "Al", "Al", "Ga", "Ga", "Ga", "Ga"], "cell": [[5.809, 0.0, 0.0], [-2.925066, 11.899769, 0.0], [0.0, 0.0, 3.036584]], "positions": [[0.156354, 1.963462, 0.0], [2.764431, 2.05866, 0.0], [0.04208, 5.902285, 0.0], [2.841854, 5.997484, 0.0], [0.119503, 9.841109, 0.0], [2.72758, 9.936307, 0.0], [4.304387, 0.047599, 1.518292], [1.582036, 3.891225, 1.518292], [4.190113, 3.986423, 1.518292], [-1.306179, 7.913346, 1.518292], [1.301898, 8.008545, 1.518292], [-1.420453, 11.85217, 1.518292], [2.990452, 4.045922, 0.0], [-0.106518, 7.853848, 0.0], [1.356015, 1.903963, 1.518292], [1.527919, 9.995806, 1.518292], [4.354899, 1.070979, 0.0], [-1.470965, 10.82879, 0.0], [-0.008432, 4.878905, 1.518292], [2.892366, 7.020864, 1.518292]]}, "structure_after_relaxing_A": {"symbols": ["O", "O", "O", "O", "O", "O", "O", "O", "O", "O", "O", "O", "In", "Al", "Al", "Al", "Ga", "Ga", "Ga", "Ga"], "cell": [[5.809, 0.0, 0.0], [-2.925066, 11.899769, 0.0], [0.0, 0.0, 3.022739]], "positions": [[0.15985, 1.788533, 0.0], [2.67447, 1.894332, 0.0], [0.103557, 6.046515, 0.0], [2.884004, 6.193272, 0.0], [0.131325, 9.831869, 0.0], [2.664184, 9.924604, 0.0], [4.281966, -0.064807, 1.511369], [1.447358, 3.770588, 1.511369], [4.373419, 3.959601, 1.511369], [-1.195848, 7.972576, 1.511369], [1.287106, 8.108012, 1.511369], [-1.465964, 11.813845, 1.511369], [2.966669, 4.07, 0.0], [-0.04586, 7.923644, 0.0], [1.293832, 1.773036, 1.511369], [1.485024, 10.006735, 1.511369], [4.314647, 0.98351, 0.0], [-1.50261, 10.774258, 0.0], [0.042886, 4.99252, 1.511369], [2.939327, 7.235049, 1.511369]]}}, {"material": "β-In₀.₂₅Ga₁.₇₅O₃", "is_an_ordered_model_of_an_alloy": true, "strains_along_the_cell_vectors_in_the_plane_percent": [-0.89, -1.46], "principal_strains_in_the_plane_percent": [-1.8, -0.75], "strain_along_the_growth_percent": 0.91, "mean_bonds_A": {"In–O": 2.131, "Ga–O": 2.003, "Ga–O in tetrahedra": 1.841}, "electronic_permittivity_r2scan": 3.8, "share_of_exact_exchange": 0.263, "orbitals_of_the_edges_r2scan": {"valence": {"O 2p": 0.984, "Ga 3d": 0.012}, "conduction": {"O 2s": 0.313, "O 2p": 0.016, "In 5s": 0.104, "Ga 4s": 0.558, "Ga 4p": 0.008}}, "gap_eV": {"r²SCAN": 2.866, "HSE06": 3.999, "dielectric-dependent hybrid": 4.845, "that hybrid with spin–orbit coupling": 4.846}, "structure_before_relaxing_A": {"symbols": ["O", "O", "O", "O", "O", "O", "O", "O", "O", "O", "O", "O", "In", "Ga", "Ga", "Ga", "Ga", "Ga", "Ga", "Ga"], "cell": [[5.809, 0.0, 0.0], [-2.925066, 11.899769, 0.0], [0.0, 0.0, 3.109887]], "positions": [[0.156354, 1.963462, 0.0], [2.764431, 2.05866, 0.0], [0.04208, 5.902285, 0.0], [2.841854, 5.997484, 0.0], [0.119503, 9.841109, 0.0], [2.72758, 9.936307, 0.0], [4.304387, 0.047599, 1.554943], [1.582036, 3.891225, 1.554943], [4.190113, 3.986423, 1.554943], [-1.306179, 7.913346, 1.554943], [1.301898, 8.008545, 1.554943], [-1.420453, 11.85217, 1.554943], [2.990452, 4.045922, 0.0], [-0.106518, 7.853848, 0.0], [1.356015, 1.903963, 1.554943], [1.527919, 9.995806, 1.554943], [4.354899, 1.070979, 0.0], [-1.470965, 10.82879, 0.0], [-0.008432, 4.878905, 1.554943], [2.892366, 7.020864, 1.554943]]}, "structure_after_relaxing_A": {"symbols": ["O", "O", "O", "O", "O", "O", "O", "O", "O", "O", "O", "O", "In", "Ga", "Ga", "Ga", "Ga", "Ga", "Ga", "Ga"], "cell": [[5.809, 0.0, 0.0], [-2.925066, 11.899769, 0.0], [0.0, 0.0, 3.114015]], "positions": [[0.124388, 1.845906, 0.0], [2.699925, 1.914198, 0.0], [0.081473, 5.960516, -0.0], [2.884806, 6.1848, -0.0], [0.124481, 9.860143, -0.0], [2.716073, 9.915965, 0.0], [4.298058, 0.012219, 1.557008], [1.491757, 3.828511, 1.557008], [4.354042, 3.953221, 1.557008], [-1.255547, 7.968567, 1.557008], [1.29488, 8.059449, 1.557008], [-1.4658, 11.780909, 1.557008], [2.986466, 4.070566, -0.0], [-0.081876, 7.893461, -0.0], [1.287049, 1.800405, 1.557008], [1.520232, 10.016515, 1.557008], [4.311477, 0.996902, 0.0], [-1.484358, 10.798468, 0.0], [0.034155, 4.96661, 1.557008], [2.917659, 7.170362, 1.557008]]}}], "superlattice": {"thicknesses_A": {"β-Al₀.₇₅In₀.₂₅GaO₃": 10.6, "β-In₀.₂₅Ga₁.₇₅O₃": 10.9}, "atoms_held": [2, 5, 9, 12, 16, 19, 22, 25, 29, 32, 36, 39, 44, 47, 50, 53, 58, 61, 64, 67, 71, 74, 78, 81, 85, 88, 93, 96, 100, 103, 107, 110, 113, 116, 121, 124, 127, 130, 135, 138], "structure_before_relaxing_A": {"symbols": ["O", "O", "O", "O", "O", "O", "O", "O", "O", "O", "O", "O", "O", "O", "O", "O", "O", "O", "O", "O", "O", "O", "O", "O", "O", "O", "O", "O", "O", "O", "O", "O", "O", "O", "O", "O", "O", "O", "O", "O", "O", "O", "In", "In", "In", "In", "Al", "Al", "Al", "Al", "Al", "Al", "Al", "Al", "Al", "Al", "Ga", "Ga", "Ga", "Ga", "Ga", "Ga", "Ga", "Ga", "Ga", "Ga", "Ga", "Ga", "Ga", "Ga", "O", "O", "O", "O", "O", "O", "O", "O", "O", "O", "O", "O", "O", "O", "O", "O", "O", "O", "O", "O", "O", "O", "O", "O", "O", "O", "O", "O", "O", "O", "O", "O", "O", "O", "O", "O", "O", "O", "O", "O", "O", "O", "In", "In", "In", "Ga", "Ga", "Ga", "Ga", "Ga", "Ga", "Ga", "Ga", "Ga", "Ga", "Ga", "Ga", "Ga", "Ga", "Ga", "Ga", "Ga", "Ga", "Ga", "Ga", "Ga", "Ga", "Ga", "Ga", "Ga"], "cell": [[5.809, 0.0, 0.0], [-2.925066, 11.899769, 0.0], [0.0, 0.0, 21.478639]], "positions": [[0.15985, 1.788533, 0.0], [0.15985, 1.788533, 3.022739], [0.15985, 1.788533, 6.045478], [0.15985, 1.788533, 9.068217], [2.67447, 1.894332, 3.022739], [2.67447, 1.894332, 6.045478], [2.67447, 1.894332, 9.068217], [0.103557, 6.046515, 0.0], [0.103557, 6.046515, 3.022739], [0.103557, 6.046515, 6.045478], [0.103557, 6.046515, 9.068217], [2.884004, 6.193272, 3.022739], [2.884004, 6.193272, 6.045478], [2.884004, 6.193272, 9.068217], [0.131325, 9.831869, 0.0], [0.131325, 9.831869, 3.022739], [0.131325, 9.831869, 6.045478], [0.131325, 9.831869, 9.068217], [2.664184, 9.924604, 3.022739], [2.664184, 9.924604, 6.045478], [2.664184, 9.924604, 9.068217], [1.3569, 11.834962, 1.511369], [1.3569, 11.834962, 4.534108], [1.3569, 11.834962, 7.556847], [1.447358, 3.770588, 1.511369], [1.447358, 3.770588, 4.534108], [1.447358, 3.770588, 7.556847], [1.447358, 3.770588, 10.579586], [4.373419, 3.959601, 1.511369], [4.373419, 3.959601, 4.534108], [4.373419, 3.959601, 7.556847], [-1.195848, 7.972576, 1.511369], [-1.195848, 7.972576, 4.534108], [-1.195848, 7.972576, 7.556847], [-1.195848, 7.972576, 10.579586], [1.287106, 8.108012, 1.511369], [1.287106, 8.108012, 4.534108], [1.287106, 8.108012, 7.556847], [-1.465964, 11.813845, 1.511369], [-1.465964, 11.813845, 4.534108], [-1.465964, 11.813845, 7.556847], [-1.465964, 11.813845, 10.579586], [2.966669, 4.07, 0.0], [2.966669, 4.07, 3.022739], [2.966669, 4.07, 6.045478], [2.966669, 4.07, 9.068217], [-0.04586, 7.923644, 3.022739], [-0.04586, 7.923644, 6.045478], [-0.04586, 7.923644, 9.068217], [1.293832, 1.773036, 1.511369], [1.293832, 1.773036, 4.534108], [1.293832, 1.773036, 7.556847], [1.485024, 10.006735, 1.511369], [1.485024, 10.006735, 4.534108], [1.485024, 10.006735, 7.556847], [1.485024, 10.006735, 10.579586], [4.314647, 0.98351, 0.0], [4.314647, 0.98351, 3.022739], [4.314647, 0.98351, 6.045478], [4.314647, 0.98351, 9.068217], [-1.50261, 10.774258, 3.022739], [-1.50261, 10.774258, 6.045478], [-1.50261, 10.774258, 9.068217], [0.042886, 4.99252, 1.511369], [0.042886, 4.99252, 4.534108], [0.042886, 4.99252, 7.556847], [2.939327, 7.235049, 1.511369], [2.939327, 7.235049, 4.534108], [2.939327, 7.235049, 7.556847], [2.939327, 7.235049, 10.579586], [0.124388, 1.845906, 12.136594], [0.124388, 1.845906, 15.250609], [0.124388, 1.845906, 18.364624], [2.699925, 1.914198, 12.136594], [2.699925, 1.914198, 15.250609], [2.699925, 1.914198, 18.364624], [2.699925, 1.914198, -0.0], [0.081473, 5.960516, 12.136594], [0.081473, 5.960516, 15.250609], [0.081473, 5.960516, 18.364624], [2.884806, 6.1848, 12.136594], [2.884806, 6.1848, 15.250609], [2.884806, 6.1848, 18.364624], [2.884806, 6.1848, -0.0], [0.124481, 9.860143, 12.136594], [0.124481, 9.860143, 15.250609], [0.124481, 9.860143, 18.364624], [2.716073, 9.915965, 12.136594], [2.716073, 9.915965, 15.250609], [2.716073, 9.915965, 18.364624], [2.716073, 9.915965, -0.0], [4.298058, 0.012219, 10.579587], [4.298058, 0.012219, 13.693602], [4.298058, 0.012219, 16.807617], [4.298058, 0.012219, 19.921632], [1.491757, 3.828511, 13.693602], [1.491757, 3.828511, 16.807617], [1.491757, 3.828511, 19.921632], [4.354042, 3.953221, 10.579587], [4.354042, 3.953221, 13.693602], [4.354042, 3.953221, 16.807617], [4.354042, 3.953221, 19.921632], [-1.255547, 7.968567, 13.693602], [-1.255547, 7.968567, 16.807617], [-1.255547, 7.968567, 19.921632], [1.29488, 8.059449, 10.579587], [1.29488, 8.059449, 13.693602], [1.29488, 8.059449, 16.807617], [1.29488, 8.059449, 19.921632], [-1.4658, 11.780909, 13.693602], [-1.4658, 11.780909, 16.807617], [-1.4658, 11.780909, 19.921632], [2.986466, 4.070566, 12.136594], [2.986466, 4.070566, 15.250609], [2.986466, 4.070566, 18.364624], [-0.081876, 7.893461, 12.136594], [-0.081876, 7.893461, 15.250609], [-0.081876, 7.893461, 18.364624], [-0.081876, 7.893461, -0.0], [1.287049, 1.800405, 10.579587], [1.287049, 1.800405, 13.693602], [1.287049, 1.800405, 16.807617], [1.287049, 1.800405, 19.921632], [1.520232, 10.016515, 13.693602], [1.520232, 10.016515, 16.807617], [1.520232, 10.016515, 19.921632], [4.311477, 0.996902, 12.136594], [4.311477, 0.996902, 15.250609], [4.311477, 0.996902, 18.364624], [-1.484358, 10.798468, 12.136594], [-1.484358, 10.798468, 15.250609], [-1.484358, 10.798468, 18.364624], [-1.484358, 10.798468, -0.0], [0.034155, 4.96661, 10.579587], [0.034155, 4.96661, 13.693602], [0.034155, 4.96661, 16.807617], [0.034155, 4.96661, 19.921632], [2.917659, 7.170362, 13.693602], [2.917659, 7.170362, 16.807617], [2.917659, 7.170362, 19.921632]]}, "structure_after_relaxing_A": {"symbols": ["O", "O", "O", "O", "O", "O", "O", "O", "O", "O", "O", "O", "O", "O", "O", "O", "O", "O", "O", "O", "O", "O", "O", "O", "O", "O", "O", "O", "O", "O", "O", "O", "O", "O", "O", "O", "O", "O", "O", "O", "O", "O", "In", "In", "In", "In", "Al", "Al", "Al", "Al", "Al", "Al", "Al", "Al", "Al", "Al", "Ga", "Ga", "Ga", "Ga", "Ga", "Ga", "Ga", "Ga", "Ga", "Ga", "Ga", "Ga", "Ga", "Ga", "O", "O", "O", "O", "O", "O", "O", "O", "O", "O", "O", "O", "O", "O", "O", "O", "O", "O", "O", "O", "O", "O", "O", "O", "O", "O", "O", "O", "O", "O", "O", "O", "O", "O", "O", "O", "O", "O", "O", "O", "O", "O", "In", "In", "In", "Ga", "Ga", "Ga", "Ga", "Ga", "Ga", "Ga", "Ga", "Ga", "Ga", "Ga", "Ga", "Ga", "Ga", "Ga", "Ga", "Ga", "Ga", "Ga", "Ga", "Ga", "Ga", "Ga", "Ga", "Ga"], "cell": [[5.809, 0.0, 0.0], [-2.925066, 11.899769, 0.0], [0.0, 0.0, 21.478639]], "positions": [[0.142279, 1.813981, 0.037938], [0.160404, 1.796894, 3.027465], [0.15985, 1.788533, 6.045478], [0.128444, 1.809011, 9.017835], [2.675795, 1.892623, 3.029519], [2.67447, 1.894332, 6.045478], [2.687798, 1.900948, 9.021883], [0.092673, 5.973791, -0.036197], [0.099778, 6.034225, 3.013705], [0.103557, 6.046515, 6.045478], [0.096396, 6.041337, 9.083093], [2.875771, 6.180359, 3.029159], [2.884004, 6.193272, 6.045478], [2.878454, 6.184339, 9.078401], [0.133167, 9.868045, 0.034538], [0.132098, 9.836755, 3.03028], [0.131325, 9.831869, 6.045478], [0.131156, 9.833667, 9.068174], [2.664326, 9.937141, 3.034598], [2.664184, 9.924604, 6.045478], [2.654827, 9.939573, 9.065137], [1.362514, 11.839212, 1.509626], [1.3569, 11.834962, 4.534108], [1.350968, 11.828197, 7.55166], [1.458812, 3.769823, 1.502169], [1.447358, 3.770588, 4.534108], [1.454242, 3.777117, 7.561455], [1.475204, 3.828932, 10.611226], [4.361689, 3.954405, 1.496559], [4.373419, 3.959601, 4.534108], [4.373074, 3.974928, 7.558371], [-1.22732, 7.969295, 1.568476], [-1.195848, 7.972576, 4.534108], [-1.195948, 7.96946, 7.555612], [-1.225889, 7.969216, 10.54022], [1.296661, 8.10688, 1.561207], [1.287106, 8.108012, 4.534108], [1.288688, 8.103702, 7.556929], [-1.465096, 11.825362, 1.511133], [-1.465964, 11.813845, 4.534108], [-1.468308, 11.810768, 7.561221], [-1.464609, 11.778595, 10.602257], [2.971874, 4.069394, -0.030606], [2.968981, 4.066017, 3.020414], [2.966669, 4.07, 6.045478], [2.979728, 4.067775, 9.081045], [-0.040737, 7.917906, 3.037822], [-0.04586, 7.923644, 6.045478], [-0.041511, 7.920674, 9.060367], [1.306822, 1.781164, 1.526875], [1.293832, 1.773036, 4.534108], [1.303223, 1.77431, 7.540691], [1.485695, 10.008935, 1.533257], [1.485024, 10.006735, 4.534108], [1.485622, 10.003964, 7.552933], [1.484549, 10.00844, 10.577574], [4.311011, 0.991959, 0.001942], [4.319062, 0.984183, 3.024219], [4.314647, 0.98351, 6.045478], [4.305017, 0.967104, 9.065607], [-1.500336, 10.776448, 3.020953], [-1.50261, 10.774258, 6.045478], [-1.504433, 10.763746, 9.070262], [0.041393, 4.967104, 1.508766], [0.042886, 4.99252, 4.534108], [0.049593, 4.99461, 7.561811], [2.923358, 7.211988, 1.510454], [2.939327, 7.235049, 4.534108], [2.941348, 7.224694, 7.564782], [2.922345, 7.213443, 10.60092], [0.10737, 1.831061, 12.142508], [0.124388, 1.845906, 15.250609], [0.122998, 1.841688, 18.367096], [2.695351, 1.911929, 12.142639], [2.699925, 1.914198, 15.250609], [2.695451, 1.908939, 18.36703], [2.685979, 1.902756, 0.035728], [0.089086, 5.983271, 12.156476], [0.081473, 5.960516, 15.250609], [0.079294, 5.967773, 18.35779], [2.891505, 6.20286, 12.141755], [2.884806, 6.1848, 15.250609], [2.88362, 6.180872, 18.360431], [2.888391, 6.194269, -0.024028], [0.132662, 9.864236, 12.086372], [0.124481, 9.860143, 15.250609], [0.127756, 9.864362, 18.361937], [2.680024, 9.915216, 12.076539], [2.716073, 9.915965, 15.250609], [2.716181, 9.913531, 18.368033], [2.691151, 9.916551, 0.047481], [4.290017, -0.051589, 10.603468], [4.290619, 0.001283, 13.700188], [4.298058, 0.012219, 16.807617], [4.297665, 0.013929, 19.918475], [1.488073, 3.826852, 13.698662], [1.491757, 3.828511, 16.807617], [1.480792, 3.817216, 19.908436], [4.368887, 3.956923, 10.614893], [4.355173, 3.958326, 13.699517], [4.354042, 3.953221, 16.807617], [4.355551, 3.938341, 19.907357], [-1.259597, 7.993433, 13.688749], [-1.255547, 7.968567, 16.807617], [-1.260891, 7.993124, 19.916864], [1.296077, 8.109932, 10.547069], [1.294217, 8.068201, 13.69028], [1.29488, 8.059449, 16.807617], [1.293967, 8.071979, 19.918485], [-1.475698, 11.765065, 13.687134], [-1.4658, 11.780909, 16.807617], [-1.47119, 11.769168, 19.917594], [2.982239, 4.076393, 12.151298], [2.986466, 4.070566, 15.250609], [2.982253, 4.06245, 18.35833], [-0.085344, 7.907838, 12.124915], [-0.081876, 7.893461, 15.250609], [-0.080268, 7.902997, 18.362921], [-0.082466, 7.904879, -0.006279], [1.266883, 1.791249, 10.586846], [1.282897, 1.790951, 13.688099], [1.287049, 1.800405, 16.807617], [1.271117, 1.787713, 19.93505], [1.526602, 10.013629, 13.680638], [1.520232, 10.016515, 16.807617], [1.52891, 10.02308, 19.934559], [4.296237, 0.971532, 12.134984], [4.311477, 0.996902, 15.250609], [4.308092, 0.996535, 18.362439], [-1.502444, 10.77388, 12.134836], [-1.484358, 10.798468, 15.250609], [-1.483341, 10.794109, 18.359467], [-1.49694, 10.791322, -0.003619], [0.033749, 4.995359, 10.600268], [0.035495, 4.968162, 13.696837], [0.034155, 4.96661, 16.807617], [0.028111, 4.9634, 19.903815], [2.919044, 7.178694, 13.700434], [2.917659, 7.170362, 16.807617], [2.916984, 7.180654, 19.904224]]}}, "run_times": ["r²SCAN relaxation of a strained layer in the DFT code, 2 runs (20 atoms): 55 to 59 s each on 16 vCPUs (AMD EPYC).", "r²SCAN bands and permittivity of a strained layer in the DFT code, 2 runs (20 atoms): 321 to 622 s each on 16 vCPUs (AMD EPYC, Intel Xeon).", "r²SCAN, HSE06, dielectric-dependent hybrid and spin–orbit levels of a strained layer in the DFT code, 2 runs (20 atoms): 78 to 89 s each on 16 vCPUs (AMD EPYC).", "r²SCAN relaxation of the superlattice (140 atoms): 172 s on 16 vCPUs (Intel Xeon)."]}